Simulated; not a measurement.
{"formula": "Li10Mg4O9", "space_group": "P4_2/nmc", "property": "relaxed structure and formation energy", "method": {"name": "r²SCAN", "program": "dft", "known_error": "On oxides and halides in our tests, it missed measured formation enthalpies by 0.07 eV per atom and volumes by 1% on average. Its competing phases and elements may have used any of our builds. Put on one zero, their energies agreed within 0.13 meV per atom in nine of ten, but about one magnetic run in fifty ended in another state."}, "notes": ["A learned potential took the relaxation's first steps, and DFT finished it. No distortion of lower symmetry was looked for, except any that an order of spins or orbitals brings, so the crystal may be unstable against one.", "The hull is built from a list of measured and predicted phases of these elements, in the same method. Most of those were relaxed by a learned potential and then loosely by DFT, which in a few left the potential's cell as it was.", "A label such as Li1 counts that element's sites, in the structure's order.", "The formation energy is relative to bcc Li, hcp Mg and O₂ molecules.", "Our list of phases has no other structure of this formula, so none was compared.", "The gap in r²SCAN is typically 20 to 30% too narrow, by our tests."], "values": {"formation_energy_eV_per_atom": -2.283, "energy_above_hull_meV_per_atom": 44, "cohesive_energy_eV_per_atom": 4.38, "band_gap_eV": 4.67, "gap_is_direct": true, "least_direct_gap_eV": 4.67, "density_g_per_cm3": 2.37, "volume_Å3_per_atom": 9.46, "magnetic_order": "none", "dimensions_of_bonding": 3, "is_polar": false, "nearest_neighbours_Å": {"Li–O": 1.9, "Mg–O": 1.95}, "neighbours": {"Li1": "4 O (2 at 1.90 and 2 at 1.96 Å) [LiO₄ tetrahedron, angles 104 to 111°]", "Li2": "4 O at 1.92 to 2.07 Å [LiO₄ tetrahedron, angles 96 to 131°]", "Mg": "4 O (1 at 1.95, 2 at 1.99 and 1 at 2.00 Å) [MgO₄ tetrahedron, angles 103 to 115°]", "O1": "4 Mg at 2.00 Å", "O2": "4 Li (2 at 1.92 and 2 at 2.06 Å) and 2 Mg at 1.99 Å", "O3": "6 Li at 1.90 to 2.07 Å and 1 Mg at 1.95 Å"}, "shortest_distances_of_other_pairs_Å": {"Li–Li": 2.3, "Li–Mg": 2.61, "Mg–Mg": 3.12}, "lowest_mixture_of_other_formulas": [{"formula": "Li2O", "space_group": "Fm-3m", "share_of_atoms": 0.652, "formation_energy_eV_per_atom": -1.982, "structure_is_from": "the Materials Project"}, {"formula": "MgO", "space_group": "Fm-3m", "share_of_atoms": 0.348, "formation_energy_eV_per_atom": -2.973, "structure_is_from": "the Materials Project"}], "energy_above_that_mixture_meV_per_atom": 44}, "structure": {"origin_choice": 2, "cell": {"a": 9.717, "c": 4.61}, "sites": [["Li", "4d", 0.25, 0.25, 0.078], ["Li", "16h", 0.0636, 0.1058, 0.5339], ["Mg", "8g", 0.25, 0.5873, 0.5142], ["O", "2a", 0.75, 0.25, 0.75], ["O", "8f", 0.5789, 0.4211, 0.25], ["O", "8g", 0.25, 0.0906, 0.317]], "relaxed_in": "r²SCAN", "before_relaxation": {"source": "a calculated one from the Open Quantum Materials Database", "space_group": "P4_2/nmc", "origin_choice": 2, "cell": {"a": 9.713, "c": 4.619}, "sites": [["Li", "4d", 0.25, 0.25, 0.0802], ["Li", "16h", 0.0634, 0.1057, 0.5353], ["Mg", "8g", 0.25, 0.5881, 0.5146], ["O", "2a", 0.75, 0.25, 0.75], ["O", "8f", 0.5794, 0.4206, 0.25], ["O", "8g", 0.25, 0.0901, 0.3193]]}}, "notes_on_the_results": {"notes": ["Through its 4 O, Li1 shares edges with 6 Li, and corners with 8 Li (Li–O–Li 103 to 121°) and 4 Mg. Through its 4 O, Li2 shares edges with 4 Li and 1 Mg, and corners with 8 Li (Li–O–Li 93 to 166°) and 4 Mg. Through its 4 O, Mg shares edges with 2 Li, and corners with 10 Li and 5 Mg (Mg–O–Mg 103 to 112°).", "No moments survive from a start with parallel spins.", "The band gap is direct, at Γ."]}, "run_times": {"relaxation_and_ground_state": ["The learned potential PET-MAD, first guess at the structure, which DFT may not use (46 atoms): 12 s on 4 vCPUs (Intel Xeon).", "r²SCAN single point (46 atoms, 24 k-points, spin-polarised): 38 s on 4 vCPUs (Intel Xeon).", "r²SCAN single point (46 atoms, 90 k-points): 14 s on 16 vCPUs (Intel Xeon).", "r²SCAN relaxation (46 atoms, 24 k-points, 5 steps): 20 s on 16 vCPUs (Intel Xeon).", "r²SCAN single point with band energies (46 atoms, 24 k-points, bands at 39 k-points): 19 s on 16 vCPUs (Intel Xeon).", "r²SCAN single point with band energies (46 atoms, 24 k-points, bands at 3 k-points): 27 s on 4 vCPUs (Intel Xeon).", "Together these used 19 vCPU-minutes."]}}